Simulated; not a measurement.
{"formula": "Zn4TeSe3", "space_group": "P-43m", "property": "large polarons", "method": {"name": "r²SCAN+rVV10, by Fröhlich's model and Feynman's solution of it, from the band masses, the Born charges and the vibrations at Γ, with the response to a field in r²SCAN", "program": "dft", "known_error": "In our tests on six simple semiconductors and halides, the electrons' coupling lay within 20% of the value that follows from measurements in five (listed by Devreese, arXiv:cond-mat/0004497) and was half of it in CuCl (whose measured phonon we took from memory), and holes, edges of d or f bands and compounds of Pb, Bi or Po weren't tested."}, "notes": ["Spin–orbit coupling is left out. Where the edge is made of the p, d or f levels of Te or Se, it can change a mass severalfold, and the other values change with the mass.", "Masses are in electron masses, at the polar phonons' energy from each band edge, and α is the Fröhlich coupling. The model leaves out short-range forces, which can trap a carrier whatever its α.", "The remaining notes are on the crystal's structure and ground state.", "The gap in r²SCAN+rVV10 is typically 20 to 30% too narrow, by our tests.", "With spin–orbit coupling a gap in r²SCAN+rVV10 is usually too narrow, so it needn't be nearer the real one than the gap without."], "structure": {"cell": {"a": 5.754}, "sites": [["Zn", "4e", 0.2591, 0.2591, 0.2591], ["Te", "1a", 0, 0, 0], ["Se", "3c", 0, 0.5, 0.5]], "relaxed_in": "r²SCAN+rVV10", "starting_structure": "an ordered model of a disordered alloy, made by putting other elements into a structure from the Materials Project or the Crystallography Open Database and relaxing it with the learned potential PET-OMat"}, "values": {"electron_frohlich_coupling": 0.338, "electron_polaron_binding_meV": 10, "electron_polaron_mass_m_e": 0.14, "hole_frohlich_coupling": 0.722, "hole_polaron_binding_meV": 22, "hole_polaron_mass_m_e": 0.72, "mean_longitudinal_polar_phonon_meV": 30}, "ground_state": {"method": "r²SCAN+rVV10", "program": "dft", "energy_above_hull_meV_per_atom": 20, "magnetic_order": "none"}, "notes_on_the_results": {"notes": ["ε∞ is 6.81 and ε₀ is 9.73, and 1/ε∞ − 1/ε₀, as a mean over directions, is 0.0440. The longitudinal polar modes that screen most lie at about 30 meV.", "Electrons, at Γ: the conductivity mass is 0.13, and α uses ⟨√m⟩² = 0.13. Summed over the polar modes, α is 0.34, and with a mean phonon of 30 meV the length √(ħ/2mω) is 31.6 Å. The polaron is bound by 10.1 meV, and its mass is 0.14.", "Holes, at Γ: the conductivity mass is 0.63, and α uses ⟨√m⟩² = 0.59, over 3 bands. Summed over the polar modes, α is 0.72, and with a mean phonon of 30 meV the length √(ħ/2mω) is 14.8 Å. The polaron is bound by 21.6 meV, and its mass is 0.72. By direction and band, the masses run from about 0.10 to 2.4 or more, so one mass stands for them only roughly."]}, "run_times": {"this_property": ["r²SCAN+rVV10 finite-difference Γ-point phonons with their ground state (8 atoms, 5×5×5 k-mesh): 26 s on 16 vCPUs (AMD EPYC).", "r²SCAN DFPT permittivity and Born charges with their ground state (8 atoms, 5×5×5 k-mesh, 7×7×7 k-mesh for the density and further k-points of its own for the field's response): 69 s on 4 vCPUs (AMD EPYC).", "r²SCAN+rVV10 single point with band energies (8 atoms, 54 k-points, bands at 49 k-points): 12 s on 4 vCPUs (AMD EPYC).", "Together these used 12 vCPU-minutes."]}}